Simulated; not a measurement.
{"formula": "YNbB4", "space_group": "Immm", "property": "orbital make-up of the electronic states", "method": {"name": "r²SCAN, with Löwdin's projections of the states", "program": "our DFT code", "known_error": "In our tests on 61 crystals, our DFT code and VASP agreed within 0.05 eV on a centre and 1 point on a share nine times in ten, but another choice of orbitals often changes a share by 10 to 60% of itself, and typically moves a centre by 0.1 eV, or by 0.3 for an early metal's d and 0.7 for a metal's p."}, "notes": ["Our DFT code projects the states on free atoms' orbitals, made orthogonal by Löwdin's method, and our own script averages over energy, so counts and shares are approximate.", "A shell's centre is the mean energy of the middle 80% of its filled states, over all its element's atoms, and its marks are the means around their 10% and 90% points. Its count includes its share of the bonds, so a formally empty shell has one too.", "Energies are from the Fermi level, and states are counted down to −17 eV. A shell may have gaps between its marks, so its centre is a mean and needn't be a level. Weight in a distant band can pull a mark far out, and the centre too.", "Densities of states are of both spins, and are converged to about 5%, except beside narrow peaks and in dips. Those at the Fermi level are averaged over about 0.1 eV, so beside a steep edge they take in its tail.", "The rest of the states lies in shells that aren't named, such as most elements' outer s, or in no orbital, as between the atoms. Most metals' empty p shells aren't projected on, so their neighbours' counts and shares take in part of that weight.", "The d shell of Y is wide enough to take in part of the neighbours' states, so its weight in the filled states and at the Fermi level can be too high."], "values": {"filled_shells": {"Y 4d": {"electrons_per_atom": 2.2, "centre_eV": -4.06, "lower_mark_eV": -10.0, "upper_mark_eV": -1.1}, "Nb 4d": {"electrons_per_atom": 3.9, "centre_eV": -3.29, "lower_mark_eV": -8.0, "upper_mark_eV": -1.0}, "B 2p": {"electrons_per_atom": 2.4, "centre_eV": -4.49, "lower_mark_eV": -8.9, "upper_mark_eV": -2.1}}, "states_at_the_fermi_level_per_eV_per_atom": 0.14, "mean_states_per_eV_per_atom_in_ranges_from_the_fermi_level": {"−1.5 to 0 eV": 0.15, "−0.3 to 0 eV": 0.098, "0 to 0.3 eV": 0.18, "0 to 1.5 eV": 0.25}, "shares_at_the_fermi_level_percent": {"Nb 4d": 56, "B 2p": 24, "Y 4d": 17, "the rest": 3}, "states_at_the_fermi_level_per_eV_per_atom_of_its_element": {"Y 4d": 0.14, "Nb 4d": 0.46, "B 2p": 0.049}}, "structure": {"cell": {"a": 3.174, "b": 5.494, "c": 7.183}, "sites": [["Y", "2a", 0, 0, 0], ["Nb", "2c", 0.5, 0.5, 0], ["B", "8l", 0, 0.3357, 0.2481]], "relaxed_in": "r²SCAN", "starting_structure": "a calculated one from the Alexandria database"}, "ground_state": {"method": "r²SCAN", "program": "our DFT code", "energy_above_hull_meV_per_atom": 67, "magnetic_order": "none"}, "notes_on_the_results": {"notes": ["Within 1.5 eV of the Fermi level the density of states, per eV and atom and averaged over about 0.1 eV, is highest (0.34) at +0.70 eV. Within 1.5 eV of the Fermi level it is lowest (0.089) at −0.25 eV.", "The remaining notes are on the crystal's structure and ground state.", "The crystal lies 67 meV per atom above another structure of this formula, one from OQMD in space group P6/mmm."]}, "run_times": {"this_property": ["Our DFT code, r²SCAN single point with density of states (6 atoms, 13×13×13 k-mesh, 24×24×24 k-mesh for the density of states): 38 s on 16 vCPUs (Intel Xeon)."]}}